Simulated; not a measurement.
{"formula": "FePtBr6", "space_group": "C2/c", "property": "effective masses", "method": {"name": "r²SCAN+U+rVV10 without spin–orbit coupling or phonons, as the bare bands' conductivity masses, averaged over each edge's carriers at 300 K", "program": "The DFT code and BoltzTraP2 26.3.1"}, "notes": ["The layers lie in the ab plane.", "A carrier's mass is the harmonic mean over directions.", "The distance to the next band is the least at one k-point, among the states within 0.1 eV of the edge.", "Spin–orbit coupling on its heavy atoms can change the masses markedly.", "The moments are held in their order, which a real crystal may have lost at 300 K. Another order, even of nearly the same energy, can halve or double a heavy mass.", "Values are capped at 50 mₑ. A heavier mass is only rough, and the interpolation's noise can make it far too light.", "These masses can depend strongly on the U, and with the same U two codes differed by a quarter in one of our tests. Real carriers in such a crystal may hop as small polarons, which are left out.", "Coordinates of k are in the reciprocal axes of the conventional cell.", "The remaining notes are on the crystal's structure and ground state.", "The crystal's structure is within 0.1 Å of space group P-31c.", "In our tests on five chlorides and bromides, the gap in r²SCAN with a U was up to 1.5 eV too narrow.", "r²SCAN+U+rVV10 can choose the wrong magnetic order, or give one to a crystal that really has none.", "With a U, an order of the d orbitals can distort a crystal far more than it really does."], "caution": "Some of these results are doubtful; see the notes after them.", "structure": {"cell": {"a": 6.473, "b": 11.204, "c": 11.99, "beta": 90.09}, "sites": [["Fe", "4e", 0, 0.0015, 0.25], ["Pt", "4e", 0, 0.6665, 0.25], ["Br", "8f", 0.15, 0.1746, 0.8704], ["Br", "8f", 0.1628, 0.4868, 0.8711], ["Br", "8f", 0.1875, 0.162, 0.3704]], "relaxed_in": "r²SCAN+U+rVV10 (U = 2.5 eV on Fe)", "starting_structure": "a guess, made by putting other elements into another crystal's structure, and relaxing or resizing it with learned potentials"}, "values": {"electron_mass_mₑ": 3.1, "electron_masses_by_direction_mₑ": {"at 7° from [10−1]": 2.6, "at 27° from [101]": 3.1, "along b": 4.0}, "electron_mass_within_layers_mₑ": 3.4, "electron_density_of_states_mass_mₑ": 5.6, "effective_density_of_conduction_states_at_300_K_per_cm3": 3.3e+20, "conduction_bottom_at": "near k = (0.4, 0, 0.33)", "distance_to_the_next_conduction_band_of_its_spin_eV": 0.0, "hole_mass_mₑ": 9.4, "hole_masses_by_direction_mₑ": {"at 3° from a": 3.7, "at 3° from the normal to the ab plane": 31, "along b": "over 50"}, "hole_mass_within_layers_mₑ": 7.0, "hole_density_of_states_mass_mₑ": 9.7, "effective_density_of_valence_states_at_300_K_per_cm3": 7.6e+20, "valence_top_at": "near k = (0.43, 0.01, −0.26)", "distance_to_the_next_valence_band_of_its_spin_eV": 0.15}, "ground_state": {"method": "r²SCAN+U+rVV10", "program": "dft", "energy_above_hull_meV_per_atom": 0, "magnetic_order": "antiferromagnetic"}, "notes_on_the_results": {"notes": ["Holes, whose edge lies at a point near k = (0.43, 0.01, −0.26): 3.70 mₑ at 3° from a, 31.1 at 3° from the normal to the ab plane and 60 along b, with a harmonic mean of 9.40. Within the layers the mass runs from 3.71 mₑ along a to 60 along b, with a harmonic mean of 6.99, or 6.91 with the heavier counted as 50. Their density-of-states mass, with all bands and valleys, is 9.70 mₑ. At the edge's own wavevector, the next band of its spin lies 0.31 eV lower. Among the states within 0.1 eV of the edge, that vertical distance falls to about 0.15 eV.", "The remaining notes are on the crystal's structure and ground state.", "The crystal's relaxation began in space group P-31c with 16 atoms in the primitive cell, and didn't keep that symmetry."], "on_the_method": {"known_error": "We have no test on magnets or on bands as narrow as its electrons' and holes', whose masses depend strongly on the functional and the U, and whose real carriers often hop as small polarons."}}, "run_times": {"this_property": ["r²SCAN+U+rVV10 single point with band energies, 7 runs (16 atoms, 108 k-points, spin-polarised): from 50 s (bands at 2 k-points) to 5.4 min (bands at 320 k-points) on 16 vCPUs, summing to 16 min.", "BoltzTraP2, band interpolation and Boltzmann transport (16 atoms, 16 bands, 598 irreducible k-points): 22 s on 4 vCPUs (AMD EPYC).", "Together these used 4.3 vCPU-hours."]}}